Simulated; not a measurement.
{"formula": "Tl4La3CeS8", "space_group": "R-3m", "property": "band gap", "method": {"name": "HSE06, without phonons or spin–orbit coupling", "program": "dft", "known_error": "We have no test on such magnets, and in our tests on 44 magnetic insulators of 3d metals HSE06 missed the measured gap by 0.7 eV on average."}, "notes": ["Whether the gap is direct is left open, since the calculated cell is nearly 4 copies of a smaller one, whose bands it folds together.", "Spin–orbit coupling, which is left out, splits a partly filled f shell, and may change this gap markedly.", "The remaining notes are on the crystal's structure and ground state.", "r²SCAN leaves the 4f electron of trivalent Ce at the Fermi level, which can make an insulator a metal. A partly filled 4f shell has several states in r²SCAN, and a calculation can end in one that is up to 0.1 eV per atom above the lowest.", "r²SCAN+rVV10 can choose the wrong magnetic order, or give one to a crystal that really has none."], "caution": "The crystal's structure or ground state is in some doubt; see the notes after the results.", "structure": {"cell": {"a": 8.481, "c": 22.089}, "sites": [["Tl", "3a", 0, 0, 0], ["Tl", "9e", 0.5, 0, 0], ["La", "9d", 0.5, 0, 0.5], ["Ce", "3b", 0, 0, 0.5], ["S", "6c", 0, 0, 0.2362], ["S", "18h", 0.1653, 0.8347, 0.5692]], "relaxed_in": "r²SCAN+rVV10", "starting_structure": "a calculated one from the Alexandria database"}, "values": {"band_gap_eV": 2.54, "gap_type": null, "least_direct_gap_eV": null, "band_gap_with_spin_orbit_eV": null}, "ground_state": {"method": "r²SCAN+rVV10", "program": "dft", "energy_above_hull_meV_per_atom": 7, "band_gap_eV": 0.92, "band_gap_with_spin_orbit_eV": 0.84, "magnetic_order": "ferromagnetic", "kind_of_order_is_decided_in_this_method": false}, "notes_on_the_results": {"notes": ["HSE06 with spin–orbit coupling isn't set up here for magnets. The change that the coupling makes in r²SCAN+rVV10 would leave a gap of 2.46 eV, but what it does to this partly filled shell there needn't hold in HSE06.", "The remaining notes are on the crystal's structure and ground state.", "The magnetic order is undecided, since the lowest states are too close to rank with confidence. The spins lie 8.5 Å or more apart and hardly couple, so they would be paramagnetic at all but the lowest temperatures."]}, "run_times": {"this_property": ["HSE06 single point with band energies (16 atoms, 16 k-points, bands at 3 k-points, spin-polarised): 5.3 min on 16 vCPUs (Intel Xeon)."]}}